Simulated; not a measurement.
{"formula": "Hf5Fe4Co", "space_group": "P4/mmm", "property": "plasma frequency and Fermi velocity", "method": {"name": "r²SCAN", "program": "The DFT code and BoltzTraP2 26.3.1", "known_error": "In our tests on 28 metals, its plasma frequencies missed the measured ones by 13% in the median and were mostly too high, most of all in the magnets Fe and FeSn, at 1.7 and 2.6 times the measured."}, "notes": ["BoltzTraP2 interpolated the bands from 816 irreducible k-points. The sums over the Fermi surface are at 300 K, without spin–orbit coupling, averaged over magnetic domains. The plasma frequency is Drude's, unscreened. All electrons are taken to have one mean free path λ, which isn't calculated. Correlations that make electrons heavier are left out.", "These are the figures of the magnetic order that is given, and can change much with that order.", "The remaining notes are on the crystal's structure and ground state.", "r²SCAN puts the magnetic metals Cr, Fe and Co too low in energy beside many of their compounds, so one that has been made can seem unstable, most of all where that element is among its competing phases.", "r²SCAN can give a metal moments that are too large, or that the real one lacks, and can choose the wrong order."], "caution": "The crystal's structure or ground state is in some doubt; see the notes after the results.", "structure": {"cell": {"a": 3.133, "c": 15.803}, "sites": [["Hf", "1a", 0, 0, 0], ["Hf", "2g", 0, 0, 0.1985], ["Hf", "2g", 0, 0, 0.3975], ["Fe", "2h", 0.5, 0.5, 0.0997], ["Fe", "2h", 0.5, 0.5, 0.2995], ["Co", "1d", 0.5, 0.5, 0.5]], "relaxed_in": "r²SCAN", "starting_structure": "a calculated one from the Alexandria database"}, "values": {"plasma_frequency_eV": 3.03, "rms_fermi_velocity_1e5_m_per_s": 3.74, "resistivity_times_mean_free_path_1e-16_ohm_m2": 22.0, "lowest_plasma_frequency_eV": 2.43, "highest_plasma_frequency_eV": 3.29, "resistivity_times_mean_free_path_along_best_axis_1e-16_ohm_m2": 18.9, "resistivity_times_mean_free_path_along_worst_axis_1e-16_ohm_m2": 32.4}, "ground_state": {"method": "r²SCAN", "program": "dft", "energy_above_hull_meV_per_atom": 51, "magnetic_order": "antiferromagnetic"}, "notes_on_the_results": {"notes": ["The plasma frequency is 3.29 eV in the ab plane and 2.43 along c, with a root mean square of 3.03. On their own k-mesh, these sums have 0.39 states per eV and atom at the Fermi level.", "The resistivity times λ is 18.9 × 10⁻¹⁶ Ω m² in the ab plane and 32.4 along c, with a harmonic mean of 22.0.", "The remaining notes are on the crystal's structure and ground state.", "In its magnetic order, a distortion strains the crystal by up to 0.7%, which is averaged out in the structure that is given."]}, "run_times": {"this_property": ["r²SCAN single point with band energies, 10 runs (20 atoms, 288 k-points, spin-polarised): from 1.8 min (bands at 128 k-points) to 3.6 min (bands at 320 k-points) on 16 vCPUs (AMD EPYC), summing to 27 min.", "BoltzTraP2, band interpolation and Boltzmann transport, 4 runs (20 atoms): from 4 s (26 bands, 128 irreducible k-points) to 8 s (28 bands, 816 irreducible k-points) on 4 vCPUs (AMD EPYC), summing to 22 s.", "Together these used 7.2 vCPU-hours."]}}